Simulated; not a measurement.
{"formula": "MgPd2PtO6", "space_group": "Cmmm", "property": "point defect", "of": {"defect": "Al on Mg's site"}, "method": {"name": "r²SCAN supercell at one k-point, searched from several starting structures in PBEsol, corrected for its size, and set against HSE06's band edges", "program": "VASP 6.6.1, with our DFT code for the band edges and the permittivity, and pydefect 0.10.1 for the correction", "known_error": "Twenty donors' levels were 0.15 eV from measured ones on average, but the seven deeper than 0.1 eV were 0.4 off and the worst 1.4; formation energies were 0.5 eV off for Schottky and Frenkel pairs, nearly all in halides, and a like calculation of neutral oxygen vacancies was 0.8 eV off; those tests had no host whose gap r²SCAN closes."}, "notes": ["Only the nearest neighbours are listed, so longer bonds may be left out."], "caution": "Some of these results are doubtful; see the notes after them.", "structure": {"cell": {"a": 7.094, "b": 9.887, "c": 3.153}, "sites": [["Mg", "2a", 0, 0, 0], ["Pd", "4f", 0.25, 0.25, 0.5], ["Pt", "2b", 0.5, 0, 0], ["O", "4j", 0, 0.149, 0.5], ["O", "8p", 0.2101, 0.3737, 0]], "relaxed_in": "r²SCAN", "starting_structure": "a calculated one from the Open Quantum Materials Database"}, "values": {"host_band_gap_eV": 0.49, "stable_charges": [1, 0], "transition_levels": [{"charges": "+1/0", "above_valence_band_eV": 0.47, "below_conduction_band_eV": 0.02, "kind": "shallow donor"}], "formation_energy_with_fermi_level_at_valence_band_top_eV": {"+1": 1.75, "0": 2.22}, "formation_energy_with_fermi_level_in_mid_gap_eV": 1.99, "growth_for_these_energies": {"chemical_potentials_from_elements_at_0_K_eV": {"Al": -7.63, "Mg": -5.49}, "in_equilibrium_with": ["the phases into which the crystal would decompose, in its place", "solid MgPd₃O₆ (structure by analogy)", "solid PdO from the Materials Project", "solid MgAl₂O₄ from the Materials Project", "solid Mg₆PdO₈ (structure by analogy)"]}}, "ground_state": {"method": "r²SCAN", "program": "our DFT code", "energy_above_hull_meV_per_atom": 39, "magnetic_order": "none"}, "notes_on_the_results": {"notes": ["Charges from +1 to −1 were calculated, in a supercell of 80 atoms whose images lie 9.5 Å apart. There, at one mean-value k-point, away from Γ, VASP relaxed ten defect structures with PBEsol, and then, with r²SCAN, the best at each charge that the defect held. A relaxation stops, often at its first step in the second functional, once it is predicted to gain under 4 meV more in the first or 8 meV in the second, and that gain is counted. One that runs out of steps may have up to 50 meV left. The size correction (after Kumagai and Oba) uses a static permittivity of 18 to 28 by axis, from our DFT code's perturbation theory with r²SCAN. That functional gives this crystal a direct gap of only 0.07 eV, so the permittivity is a rough one, from a coarse k-mesh that avoids the points of high symmetry.", "Aligned by the mean electrostatic potential, HSE06's valence-band top lies 0.32 eV below r²SCAN's, and its conduction-band bottom 0.16 eV above r²SCAN's, whose gap is 0.01 eV with the supercell's settings. Since its bands meet or nearly do, r²SCAN's edges needn't be the same states as HSE06's, so whatever rests on them is rough. Spin–orbit coupling is left out, and may narrow that gap by up to a few tenths of an eV. Unless it is said below, a deep level stays put while those edges move, so its depth changes by that edge's shift.", "The level (+1/0) is shallow: no deeper state of its electron was found by a search that began in PBEsol, and a hydrogen-like model with a calculated band mass of 0.76 free-electron masses binds it by roughly 0.023 eV.", "At a charge of +1, it has 8 O at 2.00 to 2.42 Å, where Mg had 8 O at 2.16 to 2.41 Å.", "By these energies the crystal can't form from O₂ at 1000 K and 1 bar (−1.10 eV for O), so, of the growths that its competing phases allow, the one that needs the least of that gas is taken, whether or not it is the best. These energies put the crystal 39 meV per atom above its competing phases of other formulas, so it is taken as level with them, which narrows the chemical potentials' range or fixes them.", "This method can miss carriers that trap themselves on low-spin Co in its oxides, so it may miss one on Pd and Pt here, and a shallow level may in truth be deep. At a charge of −1 the extra electrons spread widely from each of the search's usual starting structures that settled in PBEsol, whose conduction band lies too low. So four distorted starting structures were relaxed again at a k-point where that band lies 0.20 eV higher. None gave a settled structure with those electrons localised in the gap. A DX centre isn't ruled out.", "The remaining notes are on the crystal's structure and ground state.", "In r²SCAN, a gap as narrow as this crystal's is often half the real one, or less.", "Spin–orbit coupling takes the ground state's density of states at the Fermi level from 0.00 to 0.06 per eV per atom."]}, "run_times": {"this_property": ["Our DFT code, r²SCAN single point, 2 runs (10 atoms): 8 s (105 k-points) and 12 s (360 k-points) on 4 vCPUs (AMD EPYC).", "Our DFT code, HSE06 single point with band energies, 2 runs (10 atoms, 150 k-points, bands at 4 k-points): 76 to 77 s each on 16 vCPUs (AMD EPYC).", "Our DFT code, HSE06 single point (10 atoms, 150 k-points): 38 s on 16 vCPUs (AMD EPYC).", "Our DFT code, r²SCAN single point with band energies (10 atoms, 189 k-points, bands at 4 k-points): 9 s on 4 vCPUs (AMD EPYC).", "Our DFT code, r²SCAN DFPT permittivity and Born charges with their ground state (10 atoms, 105 k-points): 1.7 min on 16 vCPUs (AMD EPYC).", "Our DFT code, r²SCAN DFPT Γ-point phonons with their ground state (10 atoms, 105 k-points): 9.4 min on 16 vCPUs (AMD EPYC).", "pydefect, finite-size charge corrections, 10 runs: 2 s each on 4 vCPUs (Intel Xeon), summing to 20 s.", "Its runs, timed or not, include those on the perfect crystal, and any on an element, but not those behind its hull of competing phases."]}}